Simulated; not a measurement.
{"formula": "HfCu2Ag", "space_group": "Fm-3m", "property": "optical response and colour of a metal", "method": {"name": "r²SCAN", "program": "dft", "known_error": "In our tests on 21 metals, its reflectance near 633 nm missed the measured one by 4 percentage points in the median, but by 19 to 28 in copper, TiN and AuAl₂, and in an earlier test by 38 in VN."}, "notes": ["The spectrum is that of independent particles, without local fields or spin–orbit coupling. The free electrons' damping isn't calculated, but taken as 0.1 eV. The transitions between bands are smeared by 0.1 eV, and their lifetimes, which would smooth peaks and dips, are left out.", "A reflectance is a flat surface's at normal incidence, and the colour is that of its mirror reflection in daylight. They and ε are means over polarisations. The film is free-standing and has that mean ε, and the sunlight is AM1.5G. The sphere is far smaller than the wavelength, and a value for a range is a mean over photon energy. The dip is the lowest clear local minimum from 390 to 750 nm, and its place is only rough.", "r²SCAN puts the filled d bands of Cu and Ag too high, so any transitions from them begin too low, in a true metal by some tenths of an eV.", "The lowest plasmon is taken as the first energy at which ε₁ rises through zero with an ε₂ under 2, or under 5 if that zero is sharp. The strongest peak of energy loss can lie far higher. Over 8 eV ε₁ often grazes zero, so the plasmon can be many eV wide, and another zero could have counted. Its energy hasn't been tested against measurement."], "values": {"unscreened_plasma_energy_of_free_electrons_eV": 5.16, "lowest_plasmon_eV": 13.01, "interband_onset_eV": null, "reflectance_percent": {"450 nm": 36, "550 nm": 39, "633 nm": 64, "650 nm": 64}, "permittivity_at_633_nm": {"ε1": -8.0, "ε2": 9.2}, "dip_in_reflectance": {"wavelength_nm": 490, "reflectance_percent": 28}, "interband_ε2": {"0.5 eV": 95, "0.75 eV": 38, "1 eV": 25, "1.25 eV": 18, "1.5 eV": 14, "2 eV": 7.7, "3 eV": 12, "5 eV": 8.3}, "plasmonic_quality_−ε1/ε2_at_633_nm": 0.87, "colour_CIELAB": {"L*": 72, "a*": 19, "b*": 10, "C*": 21}, "sunlight_absorbed_by_an_opaque_piece_percent": 39, "daylight_through_a_10_nm_film_percent": 51, "absorption_of_a_small_sphere_in_water_um2_per_um3": {"400 to 700 nm": 22, "700 to 1350 nm": 6.3}, "mean_interband_ε2_from_800_to_2500_nm": 31}, "structure": {"cell": {"a": 6.232}, "sites": [["Hf", "4a", 0, 0, 0], ["Cu", "8c", 0.25, 0.25, 0.25], ["Ag", "4b", 0.5, 0.5, 0.5]], "relaxed_in": "r²SCAN", "starting_structure": "a calculated one from the Alexandria database"}, "ground_state": {"method": "r²SCAN", "program": "dft", "energy_above_hull_meV_per_atom": 104, "magnetic_order": "none"}, "notes_on_the_results": {"notes": ["The mean ε₁ first rises through zero at 2.33 eV, but with an ε₂ of 6.5 that is too damped to count as a plasmon. The lowest zero that is sharp, or has little loss, is the plasmon at 13.01 eV.", "Up to 8 eV, the mean ε₂ of the transitions between bands has local peaks of 12 at 3.0 eV, 12 at 4.0 eV and 12 at 5.4 eV. It is already over 1 at 0.3 eV, the lowest energy that is looked at, so no onset is given. A clear window, in which it stays under 1 just above the plasmon, is looked for only where the plasmon lies under 5 eV.", "Between 0.5 and 5 eV, a small sphere of it in water absorbs with its most prominent peak at 2.15 eV, where its cross-section for each volume is 36 μm² per μm³ and ε is −2.9 + 6.4i. By 5 eV that cross-section has risen further, to 48. The sphere's plasmon needs ε₁ near −3.5 and a small ε₂."]}, "run_times": {"this_property": ["r²SCAN single point with independent-particle optics (4 atoms, 1,024 k-points, 68 bands, k·p interpolation between the k-points): 25 s on 4 vCPUs (Intel Xeon)."]}}